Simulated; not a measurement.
{"material": "amorphous Ti₄₉Nb₃₇Si₁₄ oxide", "family": "optical oxide films and glasses", "design": {"base": "Ti", "second": "Si", "second_percent": 14, "third": "Nb", "third_percent": 37, "fourth": null, "fourth_percent": 0}, "nominal_atomic_percent": {"Nb": 11.62, "O": 68.6, "Si": 4.4, "Ti": 15.38}, "method": "One cell of this glass, which learned potentials quenched from the melt and DFT then relaxed. One cell's values scatter about the glass's. Springs kept the hot anions from pairing. So fast a quench leaves more disorder than a real glass has, and the composition may really crystallise or unmix. VASP then calculated the cells in r²SCAN+rVV10 at one k-point, without spin. A cell counts as relaxed if no force is over 0.15 eV/Å. A learned potential proposes how the ions follow a strain or a field, and directions in which it slides are pinned. That can leave one cell's modulus a fifth too high. The moduli are Voigt's averages, an upper bound. Neighbours are counted within 1.32 times the cation's usual distance to its three nearest anions, and their means are over the cations. The mean bond length averages each kind of bond's median. The formation energy is from the elements' crystals and molecules, whose runs had their own cutoff and k-meshes, with no correction. The electrons' responses are plain r²SCAN's. The spectrum is of independent electrons on a finer mesh, with the empty bands raised by HSE06's shift. Tauc's line is fitted where α is 30,000 to 200,000 per cm, and no gap is given where it ends well below the cells' lowest transitions. The index is at 633 nm, from ε∞ in a finite field, with that spectrum's dispersion.", "check_against_measurements": {"summary": "Against measurements on dense films and bulk glasses of oxides and oxynitrides, this method's mean error, and its root-mean-square error in a change, were: density 1% low and 5% (45 cases); Young's modulus 18% low and 21% (29 cases); index 1% high and 3% (34 cases); dielectric constant κ 3% low and 37% (76 cases); Tauc gap 13% low and 23% (31 cases, and 1 with no value). Over amorphous materials of all sorts, they were 1% high and 2% for 50 bond lengths, and 1% high and 13% for 53 coordination numbers. No formation energy or thermal conductivity was compared.", "properties": {"density": {"bar": "met", "least_change_taken_as_resolved": "12%"}, "Young's modulus": {"bar": "missed, with an error in a change of 21% (23% among films), against a bar of 11% and 64% for predicting no change", "least_change_taken_as_resolved": "26%"}, "refractive index": {"bar": "missed, with an error in a change of 4.1% among films, against a bar of 3.5% and 19% for predicting no change", "least_change_taken_as_resolved": "7%"}, "dielectric constant κ": {"bar": "missed, with an error in a change of 37% (45% among films), against a bar of 15% and 90% for predicting no change", "least_change_taken_as_resolved": "57%"}, "Tauc gap": {"bar": "missed, with an error in a change of 23%, against a bar of 9% and 39% for predicting no change", "least_change_taken_as_resolved": "26%"}, "mean bond length": {"bar": "missed, with an error in a change of 2.7% among films, against a bar of 2% and 22% for predicting no change", "least_change_taken_as_resolved": "4%"}, "mean coordination number": {"bar": "missed, with an error in a change of 13% (15% among films), against a bar of 10% and 69% for predicting no change", "least_change_taken_as_resolved": "17%"}}}, "atoms_in_the_cell": {"Nb": 12, "O": 70, "Si": 4, "Ti": 16}, "density_g_per_cm3": 3.816, "youngs_modulus_gpa": 83.671, "mean_coordination": 5.219, "mean_bond_length_angstrom": 1.894, "formation_energy_ev_per_atom": -3.052, "static_dielectric_constant": 19.358, "refractive_index": 2.161, "tauc_gap_ev": 4.109, "bulk_modulus_gpa": 62.784, "shear_modulus_gpa": 32.738, "electronic_dielectric_constant": 4.425, "hse06_gap_between_levels_at_gamma_ev": 4.223, "failures": [], "structure_from_the_learned_potential": {"cubic_cell_side_angstrom": 11.063, "positions_angstrom": {"Nb": [[2.206, 5.372, 7.024], [3.981, 0.816, 5.558], [6.966, 2.624, 8.802], [8.353, 1.708, 5.472], [8.984, 9.81, 10.481], [7.996, 5.078, 4.379], [10.171, 2.143, 10.194], [0.796, 2.015, 2.247], [1.502, 10.684, 10.46], [5.727, 8.686, 9.109], [5.452, 4.503, 6.07], [8.158, 8.311, 2.685]], "O": [[1.461, 4.169, 5.321], [7.902, 4.53, 2.625], [5.936, 3.269, 7.412], [5.623, 0.406, 4.679], [9.553, 7.205, 1.806], [8.693, 3.05, 9.385], [1.244, 7.238, 1.286], [3.626, 5.008, 5.616], [3.401, 10.111, 5.632], [8.85, 5.726, 8.518], [8.254, 5.37, 0.055], [3.511, 4.888, 10.539], [0.9, 6.191, 3.877], [5.563, 7.832, 7.337], [1.202, 9.541, 8.539], [1.693, 3.833, 0.645], [6.966, 5.757, 6.294], [1.454, 0.559, 0.978], [3.525, 4.693, 2.917], [8.024, 7.052, 4.351], [9.662, 10.183, 8.28], [9.231, 7.604, 10.147], [4.681, 2.911, 5.025], [7.919, 8.643, 6.682], [4.636, 5.35, 7.819], [0.208, 0.711, 3.388], [7.359, 3.504, 5.315], [0.19, 0.737, 9.59], [4.104, 1.219, 7.354], [2.749, 7.353, 6.703], [7.757, 1.435, 7.468], [7.111, 2.516, 0.771], [8.777, 0.564, 10.489], [9.705, 9.211, 3.568], [1.405, 9.085, 3.578], [4.278, 7.395, 9.702], [6.235, 4.194, 9.873], [2.393, 8.976, 10.641], [3.659, 7.307, 2.794], [1.844, 6.457, 8.851], [5.176, 10.061, 10.272], [5.897, 0.297, 2.031], [8.149, 9.379, 1.019], [0.3, 5.422, 7.091], [5.232, 8.026, 4.955], [6.026, 10.366, 7.77], [10.59, 7.878, 7.584], [10.404, 2.299, 0.95], [6.564, 7.267, 2.234], [7.125, 9.659, 3.545], [10.806, 9.331, 11.042], [8.518, 10.879, 5.775], [9.982, 2.217, 5.492], [5.86, 1.342, 9.65], [3.84, 9.383, 8.187], [5.845, 5.321, 4.168], [9.823, 4.953, 4.785], [6.633, 6.857, 9.68], [4.389, 2.369, 0.748], [5.387, 5.023, 1.268], [2.5, 1.703, 4.942], [7.561, 9.308, 9.307], [0.168, 9.975, 6.064], [2.977, 0.501, 9.735], [2.619, 2.503, 2.608], [0.25, 3.63, 3.135], [2.345, 4.086, 8.288], [0.277, 3.446, 9.577], [7.849, 1.227, 3.637], [0.055, 5.92, 10.334]], "Si": [[10.953, 9.459, 7.561], [0.298, 4.75, 4.302], [8.183, 6.373, 9.85], [6.659, 0.138, 3.455]], "Ti": [[10.58, 6.326, 8.44], [7.922, 10.333, 7.383], [4.969, 5.559, 9.551], [2.612, 8.182, 9.055], [5.123, 6.251, 2.749], [3.444, 3.874, 1.243], [6.803, 7.573, 5.833], [7.069, 4.338, 0.922], [4.074, 8.508, 6.298], [1.581, 4.686, 10.036], [1.855, 7.446, 2.954], [5.781, 1.326, 0.569], [3.048, 3.467, 4.338], [0.033, 10.065, 4.231], [4.52, 0.139, 8.803], [10.704, 7.393, 0.468]]}}, "structure_relaxed_by_dft": {"cubic_cell_side_angstrom": 11.064, "positions_angstrom": {"Nb": [[2.209, 5.358, 7.0], [4.022, 0.837, 5.557], [6.966, 2.581, 8.856], [8.336, 1.693, 5.492], [8.973, 9.833, 10.491], [7.991, 5.067, 4.375], [10.168, 2.146, 10.188], [0.809, 2.023, 2.249], [1.492, 10.662, 10.484], [5.74, 8.654, 9.079], [5.475, 4.48, 6.094], [8.152, 8.305, 2.694]], "O": [[1.469, 4.158, 5.323], [7.864, 4.537, 2.616], [5.982, 3.262, 7.446], [5.707, 0.452, 4.728], [9.557, 7.231, 1.808], [8.684, 3.077, 9.377], [1.251, 7.227, 1.312], [3.642, 4.976, 5.62], [3.451, 10.133, 5.602], [8.876, 5.753, 8.528], [8.236, 5.384, 0.057], [3.488, 4.924, 10.551], [0.893, 6.201, 3.917], [5.522, 7.8, 7.295], [1.203, 9.541, 8.541], [1.683, 3.811, 0.635], [6.992, 5.729, 6.291], [1.458, 0.532, 0.999], [3.51, 4.718, 2.922], [8.021, 7.043, 4.342], [9.666, 10.173, 8.29], [9.212, 7.642, 10.187], [4.714, 2.911, 5.01], [7.911, 8.611, 6.736], [4.659, 5.321, 7.818], [0.205, 0.726, 3.398], [7.354, 3.487, 5.301], [0.198, 0.743, 9.606], [4.144, 1.221, 7.358], [2.756, 7.322, 6.625], [7.729, 1.393, 7.499], [7.141, 2.53, 0.723], [8.755, 0.603, 10.448], [9.694, 9.213, 3.602], [1.385, 9.103, 3.59], [4.264, 7.371, 9.648], [6.205, 4.169, 9.893], [2.379, 8.939, 10.643], [3.641, 7.336, 2.857], [1.807, 6.47, 8.791], [5.125, 9.958, 10.242], [5.888, 0.355, 2.06], [8.17, 9.421, 1.039], [0.293, 5.414, 7.037], [5.266, 8.01, 4.919], [6.02, 10.319, 7.761], [10.598, 7.878, 7.564], [10.426, 2.313, 0.936], [6.558, 7.284, 2.226], [7.123, 9.671, 3.526], [10.818, 9.348, 11.044], [8.514, 10.851, 5.785], [9.957, 2.23, 5.552], [5.839, 1.273, 9.68], [3.818, 9.371, 8.142], [5.833, 5.328, 4.184], [9.815, 4.932, 4.781], [6.634, 6.848, 9.659], [4.412, 2.428, 0.737], [5.366, 5.068, 1.273], [2.529, 1.712, 4.937], [7.551, 9.332, 9.338], [0.171, 10.005, 6.074], [2.983, 0.469, 9.749], [2.639, 2.509, 2.592], [0.262, 3.634, 3.139], [2.355, 4.094, 8.288], [0.238, 3.489, 9.547], [7.914, 1.214, 3.63], [0.068, 5.958, 10.333]], "Si": [[10.958, 9.461, 7.564], [0.297, 4.747, 4.317], [8.2, 6.395, 9.853], [6.688, 0.161, 3.459]], "Ti": [[10.622, 6.317, 8.402], [7.927, 10.337, 7.398], [4.959, 5.543, 9.559], [2.607, 8.176, 9.043], [5.109, 6.282, 2.785], [3.44, 3.908, 1.241], [6.814, 7.557, 5.849], [7.042, 4.362, 0.917], [4.073, 8.492, 6.24], [1.556, 4.682, 10.041], [1.834, 7.458, 2.984], [5.792, 1.365, 0.582], [3.065, 3.468, 4.334], [0.014, 10.085, 4.244], [4.49, 0.097, 8.79], [10.725, 7.422, 0.472]]}}, "run_times": ["melt and quench on the learned potential PET-MAD-S 1.6 (with VASP's single points, to correct its pressure), 6 runs (98 to 102 atoms): 7,149 to 8,272 s each on 4 vCPUs (AMD EPYC).", "r²SCAN+rVV10 relaxation in VASP, 6 runs (98 to 102 atoms): 333 to 7,093 s each on 16 vCPUs (AMD EPYC, Intel Xeon).", "r²SCAN response to a field in VASP, 4 runs (99 to 102 atoms): 1,188 to 4,047 s each on 16 vCPUs (AMD EPYC, Intel Xeon).", "r²SCAN+rVV10 force constants in VASP, 4 runs (99 to 102 atoms): 608 to 1,056 s each on 16 vCPUs (AMD EPYC, Intel Xeon).", "r²SCAN+rVV10 elastic constants in VASP, 6 runs (98 to 102 atoms): 1,178 to 2,481 s each on 16 vCPUs (AMD EPYC).", "HSE06 levels in VASP, 4 runs (99 to 102 atoms): 295 to 364 s each on 16 vCPUs (AMD EPYC).", "r²SCAN optical spectrum in VASP, 4 runs (99 to 102 atoms): 792 to 1,002 s each on 16 vCPUs (AMD EPYC, Intel Xeon).", "r²SCAN response to a field in VASP (again, by damped steps, as the Born charges had missed their sum rule) (102 atoms): 2,618 s on 16 vCPUs (Intel Xeon)."]}